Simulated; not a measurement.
{"formula": "Ni5InAl4", "space_group": "P4/mmm", "property": "relaxed structure and formation energy", "method": {"name": "r²SCAN", "program": "dft", "known_error": "On alloys and other crystals with few anions or none in our tests, it missed measured formation enthalpies by 0.05 eV per atom and volumes by 1.5% on average. Its competing phases and elements may have used any of our builds. Put on one zero, their energies agreed within 0.13 meV per atom in nine of ten, but about one magnetic run in fifty ended in another state."}, "notes": ["A learned potential took the relaxation's first steps, and DFT finished it. No distortion of lower symmetry was looked for, except any that an order of spins or orbitals brings, so the crystal may be unstable against one.", "The hull is built from a list of measured and predicted phases of these elements, in the same method. Most of those were relaxed by a learned potential and then loosely by DFT, which in a few left the potential's cell as it was.", "In our tests the cohesive energies of 22 transition metals missed by 0.4 eV per atom on average, and a compound carries its elements' errors in proportion.", "The states at the Fermi level are averaged over about 0.1 eV.", "A label such as Ni1 counts that element's sites, in the structure's order.", "Our list of phases has no other structure of this formula, so none was compared."], "structure": {"cell": {"a": 2.898, "c": 14.777}, "sites": [["Ni", "1a", 0, 0, 0], ["Ni", "2g", 0, 0, 0.1908], ["Ni", "2g", 0, 0, 0.3781], ["In", "1d", 0.5, 0.5, 0.5], ["Al", "2h", 0.5, 0.5, 0.0954], ["Al", "2h", 0.5, 0.5, 0.2869]], "relaxed_in": "r²SCAN", "before_relaxation": {"source": "a calculated one from the Alexandria database", "space_group": "P4/mmm", "cell": {"a": 2.949, "c": 14.728}, "sites": [["Ni", "1a", 0, 0, 0], ["Ni", "2g", 0, 0, 0.1897], ["Ni", "2g", 0, 0, 0.3772], ["In", "1d", 0.5, 0.5, 0.5], ["Al", "2h", 0.5, 0.5, 0.0952], ["Al", "2h", 0.5, 0.5, 0.2865]]}}, "values": {"formation_energy_eV_per_atom": -0.557, "energy_above_hull_meV_per_atom": 28, "cohesive_energy_eV_per_atom": 4.56, "band_gap_eV": 0.0, "states_at_fermi_level_per_eV_per_atom": 0.42, "unenhanced_sommerfeld_coefficient_mJ_per_K2_per_mol_of_atoms": 1.0, "density_g_per_cm3": 6.91, "volume_Å3_per_atom": 12.41, "magnetic_order": "none", "dimensions_of_bonding": 3, "is_polar": false, "nearest_neighbours_Å": {"Ni–Al": 2.45, "Ni–In": 2.73}, "neighbours": {"Ni1": "8 Al at 2.49 Å and 6 Ni (2 at 2.82 and 4 at 2.90 Å)", "Ni2": "8 Al at 2.49 Å and 6 Ni (1 at 2.77, 1 at 2.82 and 4 at 2.90 Å)", "Ni3": "4 Al at 2.45 Å, 4 In at 2.73 Å and 5 Ni (1 at 2.77 and 4 at 2.90 Å)", "In": "8 Ni at 2.73 Å and 4 In at 2.90 Å", "Al1": "8 Ni at 2.49 Å and 6 Al (1 at 2.82, 1 at 2.83 and 4 at 2.90 Å)", "Al2": "8 Ni (4 at 2.45 and 4 at 2.49 Å) and 5 Al (1 at 2.83 and 4 at 2.90 Å)"}, "shortest_distances_of_other_pairs_Å": {"In–Al": 3.15}, "lowest_mixture_of_other_formulas": [{"formula": "NiAl", "space_group": "Pm-3m", "share_of_atoms": 0.8, "formation_energy_eV_per_atom": -0.676, "structure_is_from": "the Materials Project"}, {"formula": "NiIn", "space_group": "P6/mmm", "share_of_atoms": 0.2, "formation_energy_eV_per_atom": -0.222, "structure_is_from": "the Materials Project"}], "energy_above_that_mixture_meV_per_atom": 28}, "notes_on_the_results": {"notes": ["The formation energy is relative to ferromagnetic fcc Ni, tetragonal In and fcc Al.", "The relaxed crystal is itself among the listed phases, one from Alexandria.", "No lower state came from starting with parallel or opposed spins. The first, coarse run had moments, which died in the relaxation."]}, "run_times": {"relaxation_and_ground_state": ["The learned potential PET-OMat, first guess at the structure, which DFT may not use (10 atoms): 9 s on 4 vCPUs (Intel Xeon).", "r²SCAN single point, 11 runs: from 6 s (10 atoms, 288 k-points, spin-polarised, light settings) to 41 s (20 atoms, 144 k-points, spin-polarised, light settings) on 4 vCPUs, summing to 3.3 min.", "r²SCAN relaxation, 3 runs (10 atoms, 5 steps): from 18 s (864 k-points) to 29 s (324 k-points, spin-polarised) on 4 vCPUs (Intel Xeon 6975P-C), summing to 66 s.", "r²SCAN single point with band energies (10 atoms, 392 k-points, bands at 175 k-points): 9 s on 4 vCPUs (AMD EPYC 9R45).", "Together these used 19 vCPU-minutes."]}}